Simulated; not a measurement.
{"formula": "KNbOI4", "space_group": "C2", "property": "relaxed structure and formation energy", "method": {"name": "r²SCAN+rVV10", "program": "our DFT code", "known_error": "On layered crystals in our tests, it missed measured formation enthalpies by 0.08 eV per atom and volumes by 1.9% on average. Its competing phases and elements may have used any of our builds. Put on one zero, their energies agreed within 0.13 meV per atom in nine of ten, but about one magnetic run in fifty ended in another state."}, "notes": ["A learned potential took the relaxation's first steps, and DFT finished it. No distortion of lower symmetry was looked for, except any that an order of spins or orbitals brings, so the crystal may be unstable against one.", "The values with spin–orbit coupling rest on a further run, with no atom moved. All the others leave it out. In our tests on six compounds, our DFT code and VASP differed by 0.01 eV per atom on average in the coupling's effect on the formation energy.", "The hull is built from a list of measured and predicted phases of these elements, in the same method. Most of those were relaxed by a learned potential and then loosely by DFT, which in a few left the potential's cell as it was.", "In our tests the cohesive energies of 22 transition metals missed by 0.4 eV per atom on average, and a compound carries its elements' errors in proportion.", "A label such as I1 counts that element's sites, in the structure's order.", "The formation energy is relative to bcc K, bcc Nb, O₂ molecules and solid I₂.", "Our list of phases has no other structure of this formula, so none was compared."], "caution": "Some of these results are doubtful; see the notes after them.", "structure": {"cell": {"a": 14.484, "b": 4.079, "c": 8.121, "beta": 106.6}, "sites": [["K", "2a", 0, 0, 0], ["Nb", "2b", 0, 0.5727, 0.5], ["O", "2b", 0, 0.004, 0.5], ["I", "4c", 0.1411, 0.4973, 0.332], ["I", "4c", 0.1442, 0.4984, 0.8108]], "relaxed_in": "r²SCAN+rVV10", "before_relaxation": {"source": "a calculated one, made by putting other elements into a structure from the Materials Project or the Crystallography Open Database and relaxing it with the learned potential PET-OMat", "space_group": "C2", "cell": {"a": 15.371, "b": 4.17, "c": 8.423, "beta": 105.87}, "sites": [["K", "2a", 0, 0, 0], ["Nb", "2b", 0, 0.5784, 0.5], ["O", "2b", 0, 0.0074, 0.5], ["I", "4c", 0.1335, 0.4995, 0.3346], ["I", "4c", 0.1349, 0.5017, 0.7991]]}}, "values": {"formation_energy_eV_per_atom": -1.337, "energy_above_hull_meV_per_atom": 11, "cohesive_energy_eV_per_atom": 3.67, "band_gap_eV": 0.91, "gap_is_direct": false, "least_direct_gap_eV": 0.95, "density_g_per_cm3": 4.74, "volume_Å3_per_atom": 32.84, "magnetic_order": "none", "formation_energy_with_spin_orbit_eV_per_atom": -1.326, "band_gap_with_spin_orbit_eV": 0.85, "least_direct_gap_with_spin_orbit_eV": 0.88, "dimensions_of_bonding": 2, "is_polar": true, "nearest_neighbours_Å": {"Nb–O": 1.76, "Nb–I": 2.78, "K–I": 3.52}, "neighbours": {"K": "8 I at 3.52 to 3.57 Å [KI₈ cube]", "Nb": "2 O at 1.76 and 2.32 Å (180° apart) and 4 I (2 at 2.78 and 2 at 2.79 Å) [NbO₂I₄ octahedron, uneven bonds, angles 84 to 96°]", "O": "2 Nb at 1.76 and 2.32 Å (180° apart)", "I1": "1 Nb at 2.78 Å and 2 K at 3.52 and 3.54 Å", "I2": "1 Nb at 2.79 Å and 2 K at 3.56 and 3.57 Å"}, "lowest_mixture_of_other_formulas": [{"formula": "NbI5", "space_group": "P-1", "share_of_atoms": 0.429, "formation_energy_eV_per_atom": -0.526, "structure_is_from": "the Materials Project"}, {"formula": "KI", "space_group": "Fm-3m", "share_of_atoms": 0.286, "formation_energy_eV_per_atom": -1.693, "structure_is_from": "the Materials Project"}, {"formula": "NbO2I", "space_group": "Pnma", "share_of_atoms": 0.286, "formation_energy_eV_per_atom": -2.233, "structure_is_from": "the Materials Project"}], "energy_above_that_mixture_meV_per_atom": 11}, "notes_on_the_results": {"notes": ["Through its 2 O and 4 I, Nb shares corners with 2 Nb (Nb–O–Nb 180°). That count leaves out K.", "The strongest bonds, judged by their lengths, form layers, and the shortest contact between those is I–I at 4.08 Å.", "No moments survive from a start with parallel spins.", "The band gap is indirect, from a point near k = (0.62, 0, −0.17) to Γ. At their nearest, the two edges' k-points lie 0.28 Å⁻¹ apart. The least direct gap lies at Γ. Here k is in the reciprocal axes of the conventional cell.", "At its size, the gap in r²SCAN+rVV10 is typically 20 to 40% too narrow, by our tests, and can be under half the real one."]}, "run_times": {"relaxation_and_ground_state": ["Our DFT code, r²SCAN+rVV10 single point, 3 runs (7 atoms): from 11 s (60 k-points) to 32 s (192 k-points) on 4 vCPUs, summing to 66 s.", "Our DFT code, r²SCAN+rVV10 relaxation, 2 runs (7 atoms): 13 s (200 k-points, 2 steps) and 36 s (96 k-points, 7 steps) on 16 vCPUs (Intel Xeon).", "Our DFT code, r²SCAN+rVV10 single point with band energies (7 atoms, 108 k-points, bands at 179 k-points): 11 s on 16 vCPUs (Intel Xeon).", "Our DFT code, r²SCAN+rVV10 single point with band energies (7 atoms, 108 k-points, bands at 16 k-points): 30 s on 4 vCPUs (Intel Xeon).", "Our DFT code, r²SCAN+rVV10+SOC single point with band energies (7 atoms, 60 k-points, bands at 12 k-points): 8 s on 16 vCPUs (AMD EPYC).", "Together these used 25 vCPU-minutes."]}}